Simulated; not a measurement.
{"formula": "Mg2ZnN2", "space_group": "I4/mmm", "property": "point defect", "of": {"defect": "Al on Zn's site"}, "method": {"name": "HSE06 supercell at one k-point, with the atoms held where r²SCAN left them after a search in PBEsol, and corrected for its size", "program": "VASP 6.6.1, with our DFT code for the band gap and the permittivities, and pydefect 0.10.1 for the correction"}, "notes": ["Charges from +1 to −1 were calculated, in a supercell of 65 atoms whose images lie 10.0 Å apart. There, at one mean-value k-point, away from Γ, VASP relaxed nine defect structures with PBEsol, and then, with r²SCAN, the best at each charge that the defect held. A relaxation stops, often at its first step in the second functional, once it is predicted to gain under 4 meV more in the first or 8 meV in the second, and that gain is counted. One that runs out of steps may have up to 50 meV left. The size correction (after Kumagai and Oba) uses a static permittivity of 11.7 to 12.7 by axis.", "Only the nearest neighbours are listed, so longer bonds may be left out."], "caution": "Some of these results are doubtful; see the notes after them.", "structure": {"cell": {"a": 3.128, "c": 12.132}, "sites": [["Mg", "4e", 0, 0, 0.3277], ["Zn", "2a", 0, 0, 0], ["N", "4e", 0, 0, 0.1504]], "relaxed_in": "r²SCAN", "starting_structure": "a calculated one, made by putting other elements into a structure from the Materials Project or the Crystallography Open Database and relaxing it with the learned potential PET-OMat"}, "values": {"host_band_gap_eV": 1.33, "stable_charges": [1, 0], "transition_levels": [{"charges": "+1/0", "above_valence_band_eV": 0.87, "below_conduction_band_eV": 0.46}]}, "ground_state": {"method": "r²SCAN", "program": "our DFT code", "energy_above_hull_meV_per_atom": 62, "magnetic_order": "none"}, "notes_on_the_results": {"notes": ["VASP then ran HSE06 on three of the defect's structures and on the perfect cell, with the atoms held. Those are the states that were stable in r²SCAN or might become so, and the hybrid hasn't tested any other charge. The valence-band top is the perfect cell's highest level, moved by r²SCAN's step from its k-point to the true top, and the gap of 1.3 eV is HSE06's by our DFT code.", "As the Fermi level rises through the gap, the defect's charge goes from +1 to 0. (+1/0) lies 0.87 eV above the valence-band top and 0.46 eV below the conduction-band bottom. No negative state was found to be stable in the gap (though the crossing (0/−1) lies only 0.01 eV inside the conduction band).", "Counting from the valence-band top, the study from r²SCAN's energies, in the same gap, has (+1/0) at 0.89 eV.", "At a charge of +1, it has 2 N at 1.75 Å, where Zn had 2 N at 1.82 Å. At a charge of 0, with one unpaired electron, it has 2 N at 1.78 Å, where Zn had 2 N at 1.82 Å, and lies 0.3 Å off the site.", "Not every starting structure settled in the search for a distortion that traps an electron at a charge of +1, so a lower state at a charge of 0 may have been missed.", "The remaining notes are on the crystal's structure and ground state.", "The crystal lies 62 meV per atom above another structure of this formula, one from our own calculations in space group I4/mmm too but with its atoms arranged differently.", "At its size, the gap in r²SCAN is typically 20 to 40% too narrow, by our tests, and can be under half the real one."], "on_the_method": {"known_error": "Twenty donors' levels were 0.13 eV from measured ones on average, but the eight deeper than 0.1 eV were 0.3 off and the worst 1.2."}}, "run_times": {"this_property": ["Our DFT code, r²SCAN single point (5 atoms, 144 k-points): 3 s on 4 vCPUs (Intel Xeon Platinum 8488C).", "Our DFT code, HSE06 single point with band energies (5 atoms, 243 k-points, bands at 2 k-points): 17 s on 16 vCPUs (Intel Xeon).", "Our DFT code, r²SCAN single point with band energies (5 atoms, 486 k-points, bands at 4 k-points): 3 s on 4 vCPUs (Intel Xeon 6975P-C).", "Our DFT code, r²SCAN DFPT Γ-point phonons, permittivity and Born charges with their ground state (5 atoms, 400 k-points, further k-points of its own for the field's response): 14 s on 16 vCPUs (AMD EPYC).", "pydefect, finite-size charge corrections, 11 runs: 1 to 4 s each on 4 vCPUs, summing to 24 s.", "Its runs, timed or not, include those on the perfect crystal, and the semilocal search for the defect's structures."]}}